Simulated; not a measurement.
{"formula": "MgIr2Al", "space_group": "P4/mmm", "property": "optical response and colour of a metal", "method": {"name": "r²SCAN", "program": "dft", "known_error": "In our tests on 21 metals, its reflectance near 633 nm missed the measured one by 4 percentage points in the median, but by 19 to 28 in copper, TiN and AuAl₂, and in an earlier test by 38 in VN."}, "notes": ["The spectrum is that of independent particles, without local fields or spin–orbit coupling. The free electrons' damping isn't calculated, but taken as 0.1 eV. The transitions between bands are smeared by 0.1 eV, and their lifetimes, which would smooth peaks and dips, are left out.", "A reflectance is a flat surface's at normal incidence, and the colour is that of its mirror reflection in daylight. They and ε are means over polarisations. The film is free-standing and has that mean ε, and the sunlight is AM1.5G. The sphere is far smaller than the wavelength, and a value for a range is a mean over photon energy. The dip is the lowest clear local minimum from 390 to 750 nm, and its place is only rough.", "The lowest plasmon is taken as the first energy at which ε₁ rises through zero with an ε₂ under 2, or under 5 if that zero is sharp. The strongest peak of energy loss can lie far higher. Over 8 eV ε₁ often grazes zero, so the plasmon can be many eV wide, and another zero could have counted. Its energy hasn't been tested against measurement."], "caution": "The crystal's structure or ground state is in some doubt; see the notes after the results.", "values": {"unscreened_plasma_energy_of_free_electrons_eV": 7.17, "polarisation_of_plasmon_and_onset": "none, as they are those of the mean ε", "lowest_plasmon_eV": 19.78, "interband_onset_eV": null, "reflectance_percent": {"450 nm": 46, "550 nm": 45, "633 nm": 41, "650 nm": 40}, "permittivity_at_633_nm": {"ε1": 2.1, "ε2": 11}, "dip_in_reflectance": {"wavelength_nm": 670, "reflectance_percent": 39}, "interband_ε2": {"0.5 eV": 21, "0.75 eV": 6.9, "1 eV": 3.4, "1.25 eV": 3.3, "1.5 eV": 5.5, "2 eV": 11, "3 eV": 11, "5 eV": 6.2}, "colour_CIELAB": {"L*": 73, "a*": -3, "b*": -1, "C*": 3}, "sunlight_absorbed_by_an_opaque_piece_percent": 37, "daylight_through_a_10_nm_film_percent": 33, "width_of_hyperbolic_range_eV": 0.0, "absorption_of_a_small_sphere_in_water_um2_per_um3": {"400 to 700 nm": 19, "700 to 1350 nm": 9.6}, "mean_interband_ε2_from_800_to_2500_nm": 6.2}, "structure": {"cell": {"a": 4.286, "c": 3.029}, "sites": [["Mg", "1a", 0, 0, 0], ["Ir", "2e", 0, 0.5, 0.5], ["Al", "1c", 0.5, 0.5, 0]], "relaxed_in": "r²SCAN", "starting_structure": "a calculated one from the Open Quantum Materials Database"}, "ground_state": {"method": "r²SCAN", "program": "dft", "energy_above_hull_meV_per_atom": 20, "magnetic_order": "none"}, "notes_on_the_results": {"notes": ["The free electrons' plasma energy is 7.17 eV (7.1 across c and 7.3 along c). The mean ε₁ first rises through zero at 1.81 eV, but with an ε₂ of 8.8 that is too damped to count as a plasmon. The lowest zero that is sharp, or has little loss, is the plasmon at 19.78 eV.", "Up to 8 eV, the mean ε₂ of the transitions between bands has local peaks of 13 at 2.3 eV and 7.9 at 6.9 eV. It is already over 1 at 0.3 eV, the lowest energy that is looked at, so no onset is given. A clear window, in which it stays under 1 just above the plasmon, is looked for only where the plasmon lies under 5 eV.", "At 633 nm, depending on the polarisation, it reflects 44% across c and 35% along c, a contrast of 9 points.", "Between 0.5 and 5 eV, a small sphere of it in water absorbs with its most prominent peak at 1.69 eV, where its cross-section for each volume is 24 μm² per μm³ and ε is −3.8 + 5.6i for the polarisation that absorbs most. By 5 eV that cross-section has risen further, to 61. The sphere's plasmon needs ε₁ near −3.5 and a small ε₂.", "From 2.49 eV to 3.57 eV, ε₁ is negative for one polarisation and positive for another, and that is the widest of several such stretches. But to count as hyperbolic it has to be larger in size than ε₂ in both, and no such range is 0.05 eV wide. Within that stretch it comes nearest at 3.12 eV, where ε is −0.62 + 11i across c and 1.0 + 11i along c.", "The remaining notes are on the crystal's structure and ground state.", "Another structure of this formula, one from OQMD in space group P4/mmm too but with its atoms arranged differently, lies 18 meV per atom below the crystal."]}, "run_times": {"this_property": ["r²SCAN single point with independent-particle optics (4 atoms, 980 k-points, 490-point k-mesh for the optics, 52 bands, k·p interpolation between the k-points): 17 s on 4 vCPUs (AMD EPYC)."]}}